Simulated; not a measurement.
{"formula": "Zr2MnGe2", "space_group": "C2/m", "property": "relaxed structure and formation energy", "method": {"name": "r²SCAN", "program": "dft", "known_error": "On magnetic metals in our tests, it missed measured formation enthalpies by 0.08 eV per atom and volumes by 2% on average. Its competing phases and elements may have used any of our builds. Put on one zero, their energies agreed within 0.13 meV per atom in nine of ten, but about one magnetic run in fifty ended in another state."}, "notes": ["A learned potential took the relaxation's first steps, and DFT finished it. No distortion of lower symmetry was looked for, except any that an order of spins or orbitals brings, so the crystal may be unstable against one.", "The hull is built from a list of measured and predicted phases of these elements, in the same method. Most of those were relaxed by a learned potential and then loosely by DFT, which in a few left the potential's cell as it was.", "In our tests the cohesive energies of 22 transition metals missed by 0.4 eV per atom on average, and a compound carries its elements' errors in proportion.", "The states at the Fermi level are averaged over about 0.1 eV.", "A label such as Zr1 counts that element's sites, in the structure's order.", "The formation energy is relative to ω-Zr (lower in r²SCAN than its usual form), antiferromagnetic δ-Mn (lower in r²SCAN than its usual form) and diamond Ge.", "Our list of phases has no other structure of this formula, so none was compared.", "r²SCAN can give a metal moments that are too large, or that the real one lacks, and can choose the wrong order."], "structure": {"cell": {"a": 10.596, "b": 3.887, "c": 9.803, "beta": 118.11}, "sites": [["Zr", "4i", 0.0129, 0, 0.1789], ["Zr", "4i", 0.1924, 0, 0.6075], ["Mn", "4i", 0.2881, 0, 0.1377], ["Ge", "4i", 0.3642, 0, 0.933], ["Ge", "4i", 0.4746, 0, 0.6154]], "relaxed_in": "r²SCAN", "before_relaxation": {"source": "a calculated one from the Alexandria database", "space_group": "C2/m", "cell": {"a": 10.448, "b": 3.889, "c": 9.814, "beta": 118.19}, "sites": [["Zr", "4i", 0.0047, 0, 0.1759], ["Zr", "4i", 0.1897, 0, 0.6065], ["Mn", "4i", 0.2874, 0, 0.1335], ["Ge", "4i", 0.3607, 0, 0.9292], ["Ge", "4i", 0.479, 0, 0.6198]]}}, "values": {"formation_energy_eV_per_atom": -0.71, "energy_above_hull_meV_per_atom": 67, "cohesive_energy_eV_per_atom": 5.18, "band_gap_eV": 0.0, "states_at_fermi_level_per_eV_per_atom": 0.48, "unenhanced_sommerfeld_coefficient_mJ_per_K2_per_mol_of_atoms": 1.13, "density_g_per_cm3": 7.14, "volume_Å3_per_atom": 17.8, "magnetic_order": "antiferromagnetic", "kind_of_order_is_decided_in_this_method": true, "net_moment_μB_per_formula_unit": 0.0, "dimensions_of_bonding": 3, "is_polar": false, "nearest_neighbours_Å": {"Mn–Ge": 2.41, "Zr–Ge": 2.76}, "neighbours": {"Zr1": "6 Ge (2 at 2.76, 2 at 2.83 and 2 at 2.91 Å), 4 Mn (2 at 2.95, 1 at 3.13 and 1 at 3.24 Å) and 5 Zr at 3.39 to 3.71 Å [1 more Ge at 3.61 Å]", "Zr2": "6 Ge at 2.83 to 3.05 Å, 2 Mn at 3.09 Å and 7 Zr at 3.43 to 3.71 Å", "Mn": "4 Ge (2 at 2.41, 1 at 2.49 and 1 at 2.54 Å), 6 Zr at 2.95 to 3.24 Å and 2 Mn at 3.11 Å", "Ge1": "3 Mn (2 at 2.41 and 1 at 2.49 Å), 1 Ge at 2.54 Å and 5 Zr (3 at 2.83 and 2 at 2.91 Å)", "Ge2": "1 Mn at 2.54 Å, 1 Ge at 2.56 Å and 7 Zr at 2.76 to 3.05 Å"}, "lowest_mixture_of_other_formulas": [{"formula": "ZrMnGe", "space_group": "P-62m", "share_of_atoms": 0.6, "formation_energy_eV_per_atom": -0.711, "structure_is_by_analogy": true}, {"formula": "ZrGe", "space_group": "Pnma", "share_of_atoms": 0.4, "formation_energy_eV_per_atom": -0.875, "structure_is_from": "the Materials Project"}], "energy_above_that_mixture_meV_per_atom": 67}, "run_times": {"relaxation_and_ground_state": ["The learned potential PET-OMat, first guess at the structure, which DFT may not use (10 atoms): 7 s on 4 vCPUs (Intel Xeon).", "r²SCAN single point (10 atoms, 64 k-points, spin-polarised): 16 s on 4 vCPUs (AMD EPYC).", "r²SCAN single point, 19 runs (spin-polarised): from 9 s (10 atoms, 200 k-points, light settings) to 44 s (20 atoms, 320 k-points) on 16 vCPUs (AMD EPYC), summing to 6.0 min.", "r²SCAN relaxation, 4 runs (spin-polarised, 6 steps): from 28 s (10 atoms, 240 k-points) to 52 s (20 atoms, 128 k-points) on 16 vCPUs (AMD EPYC), summing to 2.5 min.", "r²SCAN single point with band energies (20 atoms, 320 k-points, bands at 180 k-points, spin-polarised): 97 s on 16 vCPUs (AMD EPYC).", "Together these used 2.7 vCPU-hours."]}}